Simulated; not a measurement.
{"formula": "ZrRuIrSn", "space_group": "I-4m2", "property": "orbital make-up of the electronic states", "method": {"name": "r²SCAN, with Löwdin's projections of the states", "program": "our DFT code", "known_error": "In our tests on 61 crystals, our DFT code and VASP agreed within 0.05 eV on a centre and 1 point on a share nine times in ten, but another choice of orbitals often changes a share by 10 to 60% of itself, and typically moves a centre by 0.1 eV, or by 0.3 for an early metal's d and 0.7 for a metal's p."}, "notes": ["Our DFT code projects the states on free atoms' orbitals, made orthogonal by Löwdin's method, and our own script averages over energy, so counts and shares are approximate.", "A shell's centre is the mean energy of the middle 80% of its filled states, over all its element's atoms, and its marks are the means around their 10% and 90% points. Its count includes its share of the bonds, so a formally empty shell has one too.", "Energies are from the Fermi level, and states are counted down to −12 eV, or −17 for Zr 4d, Sn 5s and Sn 5p. A shell may have gaps between its marks, so its centre is a mean and needn't be a level. Weight in a distant band can pull a mark far out, and the centre too.", "Densities of states are of both spins, and are converged to about 5%, except beside narrow peaks and in dips. Those at the Fermi level are averaged over about 0.1 eV, so beside a steep edge they take in its tail.", "The rest of the states lies in shells that aren't named, such as most elements' outer s, or in no orbital, as between the atoms. Most metals' empty p shells aren't projected on, so their neighbours' counts and shares take in part of that weight.", "These states are calculated without spin–orbit coupling, which would split Ir 5d and Sn 5p."], "structure": {"cell": {"a": 4.361, "c": 7.134}, "sites": [["Zr", "2a", 0, 0, 0], ["Ru", "2c", 0, 0.5, 0.25], ["Ir", "2d", 0, 0.5, 0.75], ["Sn", "2b", 0, 0, 0.5]], "relaxed_in": "r²SCAN", "starting_structure": "a calculated one from the Alexandria database"}, "values": {"filled_shells": {"Zr 4d": {"electrons_per_atom": 3.0, "centre_eV": -3.26, "lower_mark_eV": -6.3, "upper_mark_eV": -1.2}, "Ru 4d": {"electrons_per_atom": 7.5, "centre_eV": -2.32, "lower_mark_eV": -4.6, "upper_mark_eV": -1.0}, "Ir 5d": {"electrons_per_atom": 8.1, "centre_eV": -3.24, "lower_mark_eV": -5.0, "upper_mark_eV": -1.3}, "Sn 5s": {"electrons_per_atom": 1.3, "centre_eV": -8.94, "lower_mark_eV": -10.0, "upper_mark_eV": -3.7}, "Sn 5p": {"electrons_per_atom": 2.7, "centre_eV": -4.39, "lower_mark_eV": -6.2, "upper_mark_eV": -1.6}}, "states_at_the_fermi_level_per_eV_per_atom": 0.25, "mean_states_per_eV_per_atom_in_ranges_from_the_fermi_level": {"−1.5 to 0 eV": 0.65, "−0.3 to 0 eV": 0.27, "0 to 0.3 eV": 0.25, "0 to 1.5 eV": 0.55}, "shares_at_the_fermi_level_percent": {"Ru 4d": 34, "Ir 5d": 22, "Zr 4d": 20, "Sn 5p": 13, "Sn 5s": 2, "the rest": 9}, "states_at_the_fermi_level_per_eV_per_atom_of_its_element": {"Zr 4d": 0.2, "Ru 4d": 0.34, "Ir 5d": 0.22, "Sn 5s": 0.023, "Sn 5p": 0.13}}, "ground_state": {"method": "r²SCAN", "program": "our DFT code", "energy_above_hull_meV_per_atom": 93, "magnetic_order": "none"}, "notes_on_the_results": {"notes": ["Within 1.5 eV of the Fermi level the density of states, per eV and atom and averaged over about 0.1 eV, is highest (1.57) at −1.40 eV. It stays above half of that from −2.12 to −1.12 eV, which reaches beyond those 1.5 eV. Within 1.5 eV of the Fermi level it is lowest (0.25) at +0.15 eV."]}, "run_times": {"this_property": ["Our DFT code, r²SCAN single point with density of states (4 atoms, 10×10×10 k-mesh, 18×18×18 k-mesh for the density of states): 36 s on 4 vCPUs (Intel Xeon)."]}}